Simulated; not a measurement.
{"formula": "TbPdAl", "space_group": "Pnma", "property": "plasma frequency and Fermi velocity", "method": {"name": "r²SCAN", "program": "Our DFT code and BoltzTraP2 26.3.1", "known_error": "In our tests on 28 metals, its plasma frequencies missed the measured ones by 13% in the median and were mostly too high, most of all in the magnets Fe and FeSn, at 1.7 and 2.6 times the measured."}, "notes": ["BoltzTraP2 interpolated the bands from 2610 irreducible k-points. The sums over the Fermi surface are at 300 K, without spin–orbit coupling. The plasma frequency is Drude's, unscreened. All electrons are taken to have one mean free path λ, which isn't calculated. Correlations that make electrons heavier are left out.", "The remaining notes are on the crystal's structure and ground state.", "Tb is calculated as trivalent, with its 4f electrons held in the core, so their moment and levels are left out. Its PAW file is pslibrary's, regenerated with an added f projector that was set by agreement with VASP."], "structure": {"cell": {"a": 6.909, "b": 4.446, "c": 7.742}, "sites": [["Tb", "4c", 0.0356, 0.25, 0.179], ["Pd", "4c", 0.2725, 0.25, 0.8811], ["Al", "4c", 0.1414, 0.25, 0.5622]], "relaxed_in": "r²SCAN", "starting_structure": "a calculated one from the Materials Project"}, "values": {"plasma_frequency_eV": 3.47, "rms_fermi_velocity_1e5_m_per_s": 4.55, "resistivity_times_mean_free_path_1e-16_ohm_m2": 20.3, "lowest_plasma_frequency_eV": 2.78, "highest_plasma_frequency_eV": 3.97, "resistivity_times_mean_free_path_along_best_axis_1e-16_ohm_m2": 16.8, "resistivity_times_mean_free_path_along_worst_axis_1e-16_ohm_m2": 26.3}, "ground_state": {"method": "r²SCAN", "program": "our DFT code", "energy_above_hull_meV_per_atom": 0, "magnetic_order_without_4f_moments": "none"}, "notes_on_the_results": {"notes": ["The plasma frequency is 3.97 eV along b, 3.55 along a and 2.78 along c, with a root mean square of 3.47. On their own k-mesh, these sums have 0.44 states per eV and atom at the Fermi level.", "The resistivity times λ is 16.8 × 10⁻¹⁶ Ω m² along b, 19.8 along a and 26.3 along c, with a harmonic mean of 20.3."]}, "run_times": {"this_property": ["Our DFT code, r²SCAN single point with band energies, 11 runs (12 atoms, 200 k-points): from 9 s (bands at 156 k-points) to 29 s (bands at 1,001 k-points) on 16 vCPUs (AMD EPYC), summing to 3.4 min.", "BoltzTraP2, band interpolation and Boltzmann transport, 5 runs (12 atoms, 8 bands): from 2 s (69 irreducible k-points) to 35 s (2,610 irreducible k-points) on 4 vCPUs (AMD EPYC), summing to 51 s.", "Together these used 58 vCPU-minutes."]}}